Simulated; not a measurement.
{"formula": "NaLi2Mn(CO3)(PO4)", "space_group": "P-1", "property": "refractive index and optical absorption", "method": {"name": "r²SCAN+U by independent particles, moved to HSE06's gap, without excitons, local fields, phonons or spin–orbit coupling", "program": "dft", "known_error": "We have no test on magnets, and in our tests on 54 other crystals with direct gaps over 1.2 eV, it missed the refractive index measured below the gap by 3% on average."}, "notes": ["In a magnet one shift for all transitions is crude, and those within an ion's own shell, which colour many such crystals, are missing.", "The onsets share the error of HSE06's gap. We have no test on such salts of divalent manganese, and in our tests on ten ionic halides without moments, to which it gave 4 to 6 eV, HSE06 was 1.1 to 2.6 eV narrower than the measured band gap.", "The remaining notes are on the crystal's structure and ground state.", "In our tests on oxides of divalent Mn or Ni, the gap in r²SCAN with a U was mostly too narrow, by up to 1.8 eV.", "r²SCAN+U can choose the wrong magnetic order, or give one to a crystal that really has none."], "values": {"refractive_index_at_long_wavelengths": 1.59, "electronic_permittivity": 2.53, "refractive_index_at_589_nm": 1.6, "refractive_index_at_589_nm_by_polarisation": {"at 28° from b": 1.56, "at 26° from a": 1.63, "at 27° from c": 1.63}, "birefringence_at_long_wavelengths": 0.07, "birefringence_at_589_nm": 0.073, "abbe_number": 64, "onset_of_direct_absorption_at_1_per_μm_eV": 6.13, "onset_above_band_gap_eV": 0.79, "onset_of_direct_absorption_at_10_per_μm_eV": 7.24, "direct_absorption_at_589_nm_per_μm": 0, "efficiency_of_an_ideal_solar_cell_0.5_μm_thick_by_direct_absorption_percent": 0.0}, "structure": {"cell": {"a": 5.015, "b": 6.693, "c": 8.78, "alpha": 101.2, "beta": 91.25, "gamma": 91.98}, "sites": [["Na", "2i", 0.2349, 0.4559, 0.2218], ["Li", "2i", 0.1797, 0.1371, 0.8974], ["Li", "2i", 0.2977, 0.9057, 0.3049], ["Mn", "2i", 0.2895, 0.7728, 0.6433], ["C", "2i", 0.2865, 0.7792, 0.9784], ["P", "2i", 0.2093, 0.2596, 0.5795], ["O", "2i", 0.0997, 0.7384, 0.4233], ["O", "2i", 0.1286, 0.8244, 0.8703], ["O", "2i", 0.1786, 0.7547, 0.1056], ["O", "2i", 0.2953, 0.1967, 0.4087], ["O", "2i", 0.3045, 0.1041, 0.6767], ["O", "2i", 0.3276, 0.4687, 0.6561], ["O", "2i", 0.4656, 0.2357, 0.0436]], "relaxed_in": "r²SCAN+U (U = 1.7 eV on Mn)", "starting_structure": "a calculated one from the Alexandria database"}, "ground_state": {"method": "r²SCAN+U", "program": "dft", "energy_above_hull_meV_per_atom": 22, "magnetic_order": "antiferromagnetic"}, "notes_on_the_results": {"notes": ["Every transition is moved up by 1.07 eV, which makes the least direct gap 5.40 eV, as in HSE06. The band gap in HSE06 is 5.33 eV, and without phonons nothing is absorbed between the two.", "The transition across r²SCAN+U's least direct gap is forbidden or nearly so: its Kane energy 2|p|²/m is under 0.01 eV. The first transition at that point whose mean Kane energy is 1 eV or more lies 2.92 eV higher.", "Direct absorption that is under 1 per μm, but can still matter in a thick piece, begins at the least direct gap of 5.40 eV.", "Some polarisation reaches 1 per μm at 6.08 eV, and at 6.31 eV all of them do, a spread of 0.23 eV. The first polarisation lies at 4° from b and the last at 41° from c, 79° apart. In between, the strongest absorption falls back to 1.2 per μm, at 6.22 eV.", "Up to 12 eV, the mean ε₂, smoothed by 0.1 eV, has peaks of 0.63 at 7.4 eV and 2.9 at 9.1 eV."]}, "run_times": {"this_property": ["HSE06 single point with band energies (52 atoms, 12 k-points, bands at 6 k-points, spin-polarised): 95 s on 32 vCPUs (Intel Xeon).", "r²SCAN+U single point with independent-particle optics (52 atoms, 80 k-points, 316 bands, k·p interpolation between the k-points, spin-polarised): 6.8 min on 16 vCPUs (Intel Xeon).", "r²SCAN+U single point with independent-particle optics (52 atoms, 80 k-points, 1 k-point for the optics, 102 empty bands, spin-polarised): 1.8 min on 16 vCPUs (AMD EPYC).", "Together these used 3.1 vCPU-hours."]}}